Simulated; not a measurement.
{"formula": "PdPt7Bi2P2", "space_group": "I4/mmm", "property": "electric field gradients and quadrupole couplings", "method": {"name": "r²SCAN", "program": "dft", "known_error": "In our tests on 74 crystals, 83 quadrupole couplings of various elements lay typically 10% from the measured ones, and within 25% four times in five, though small ones can be far off."}, "notes": ["The gradients are for atoms at rest. Vzz is the tensor's principal value of largest size. A coupling is the size of eQVzz/h, for the isotope's tabulated quadrupole moment Q (Stone, IAEA, INDC(NDS)-0833, 2021, and for Bi arXiv:2503.19488). A site's number counts its element's sites in the structure's order. The gradients are calculated with harder PAW data than usual, which can change the gradients at elements other than Bi by about a tenth.", "Spin–orbit coupling is left out, which can move the gradients at and beside Pt and Bi. In our tests it moved some heavy elements' by next to nothing, and Bi's in Bi₂Se₃ by over half."], "caution": "Some of these results are doubtful; see the notes after them.", "values": {"sites": {"Pd": {"Vzz_1e21_V_per_m2": null}, "Pt1": {"Vzz_1e21_V_per_m2": null}, "Pt2": {"Vzz_1e21_V_per_m2": null}, "Pt3": {"Vzz_1e21_V_per_m2": null}, "Bi": {"Vzz_1e21_V_per_m2": -15.8, "asymmetry": 0.0, "Vzz_axis": "along c (towards a neighbouring Pt)", "isotope": "209Bi", "quadrupole_coupling_size_MHz": 161, "highest_NQR_line_MHz": 26.8}, "P": {"Vzz_1e21_V_per_m2": -3.75, "asymmetry": 0.0}}}, "structure": {"cell": {"a": 3.927, "c": 29.247}, "sites": [["Pd", "2a", 0, 0, 0], ["Pt", "2b", 0, 0, 0.5], ["Pt", "4e", 0, 0, 0.3074], ["Pt", "8g", 0, 0.5, 0.0707], ["Bi", "4e", 0, 0, 0.21], ["P", "4e", 0, 0, 0.3853]], "relaxed_in": "r²SCAN", "starting_structure": "a calculated one from the Alexandria database"}, "ground_state": {"method": "r²SCAN", "program": "dft", "energy_above_hull_meV_per_atom": 24, "magnetic_order": "none"}, "notes_on_the_results": {"notes": ["In 10²¹ V/m², Vzz comes out as −4.82 (asymmetry 0.00) at Pd, −0.38 (asymmetry 0.00) at Pt1, −33.0 (asymmetry 0.00) at Pt2 and +8.16 (asymmetry 0.64) at Pt3. That isn't given as a value, since it's what is left of large parts that cancel, on which our codes have disagreed.", "At Bi, a coarser mesh of k-points changes the gradient by 14%.", "By Löwdin's projections, Bi's p orbital along the axis of Vzz holds 1.05 electrons, and the two across it 1.01 each on average. These counts move charge from anions to cations, so they compare only between sites with like neighbours, and to about 0.03 electron. In our tests an imbalance of under 0.2 electron followed the gradient poorly.", "At P, a coarser mesh of k-points may change the gradient by up to a quarter, or by 0.04 × 10²¹ V/m² where it is small."]}, "run_times": {"this_property": ["r²SCAN single point with electric field gradients (12 atoms, 1,024 k-points, 800 eV cutoff): 41 s on 16 vCPUs (AMD EPYC).", "r²SCAN single point with electric field gradients (12 atoms, 400 k-points, 800 eV cutoff): 53 s on 4 vCPUs (AMD EPYC).", "r²SCAN single point (12 atoms, 400 k-points): 32 s on 4 vCPUs (AMD EPYC).", "Together these used 17 vCPU-minutes."]}}